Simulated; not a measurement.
{"formula": "Y2Rh4Ga3Ge", "space_group": "P-4m2", "property": "relaxed structure and formation energy", "method": {"name": "r²SCAN", "program": "dft", "known_error": "On alloys and other crystals with few anions or none in our tests, it missed measured formation enthalpies by 0.05 eV per atom and volumes by 1.5% on average. Its competing phases and elements may have used any of our builds. Put on one zero, their energies agreed within 0.13 meV per atom in nine of ten, but about one magnetic run in fifty ended in another state."}, "notes": ["A learned potential took the relaxation's first steps, and DFT finished it. No distortion of lower symmetry was looked for, except any that an order of spins or orbitals brings, so the crystal may be unstable against one.", "The hull is built from a list of measured and predicted phases of these elements, in the same method. Most of those were relaxed by a learned potential and then loosely by DFT, which in a few left the potential's cell as it was.", "In our tests the cohesive energies of 22 transition metals missed by 0.4 eV per atom on average, and a compound carries its elements' errors in proportion.", "The states at the Fermi level are averaged over about 0.1 eV.", "A label such as Rh1 counts that element's sites, in the structure's order.", "The formation energy is relative to hcp Y (ferromagnetic in r²SCAN, unlike the real metal; the moments lower that metal by about 40 meV per Y atom), fcc Rh, α-Ga and diamond Ge.", "Our list of phases has no other structure of this formula, so none was compared."], "structure": {"cell": {"a": 4.283, "c": 9.662}, "sites": [["Y", "2g", 0, 0.5, 0.2397], ["Rh", "1a", 0, 0, 0], ["Rh", "1b", 0.5, 0.5, 0], ["Rh", "2g", 0, 0.5, 0.6239], ["Ga", "1c", 0.5, 0.5, 0.5], ["Ga", "2g", 0, 0.5, 0.8738], ["Ge", "1d", 0, 0, 0.5]], "relaxed_in": "r²SCAN", "before_relaxation": {"source": "a calculated one from the Alexandria database", "space_group": "P-4m2", "cell": {"a": 4.299, "c": 9.834}, "sites": [["Y", "2g", 0, 0.5, 0.2388], ["Rh", "1a", 0, 0, 0], ["Rh", "1b", 0.5, 0.5, 0], ["Rh", "2g", 0, 0.5, 0.6252], ["Ga", "1c", 0.5, 0.5, 0.5], ["Ga", "2g", 0, 0.5, 0.8731], ["Ge", "1d", 0, 0, 0.5]]}}, "values": {"formation_energy_eV_per_atom": -0.869, "energy_above_hull_meV_per_atom": 45, "cohesive_energy_eV_per_atom": 5.11, "band_gap_eV": 0.0, "states_at_fermi_level_per_eV_per_atom": 0.51, "unenhanced_sommerfeld_coefficient_mJ_per_K2_per_mol_of_atoms": 1.21, "density_g_per_cm3": 8.16, "volume_Å3_per_atom": 17.72, "magnetic_order": "none", "dimensions_of_bonding": 3, "is_polar": false, "nearest_neighbours_Å": {"Rh–Ga": 2.42, "Rh–Ge": 2.45, "Y–Rh": 3.15}, "neighbours": {"Y": "8 Rh (4 at 3.15 and 4 at 3.30 Å), 6 Ga (4 at 3.22 and 2 at 3.30 Å) and 2 Ge at 3.30 Å", "Rh1 and Rh2": "4 Ga at 2.46 Å, 4 Rh at 3.03 Å and 4 Y at 3.15 Å [distorted cuboctahedron]", "Rh3": "3 Ga (1 at 2.42 and 2 at 2.45 Å), 2 Ge at 2.45 Å and 4 Y at 3.30 Å", "Ga1": "4 Rh at 2.45 Å, 4 Ge at 3.03 Å and 4 Y at 3.30 Å", "Ga2": "5 Rh (1 at 2.42 and 4 at 2.46 Å) and 4 Y at 3.22 Å", "Ge": "4 Rh at 2.45 Å, 4 Ga at 3.03 Å and 4 Y at 3.30 Å"}, "shortest_distances_of_other_pairs_Å": {"Ga–Ga": 3.89}, "lowest_mixture_of_other_formulas": [{"formula": "YRh2GaGe", "space_group": "I4mm", "share_of_atoms": 0.5, "formation_energy_eV_per_atom": -0.942, "structure_is_by_analogy": true}, {"formula": "Y2Rh4Ga3", "space_group": "Cmce", "share_of_atoms": 0.3, "formation_energy_eV_per_atom": -0.909, "structure_is_from": "OQMD"}, {"formula": "Y2Rh3Ga5", "space_group": "Ibam", "share_of_atoms": 0.167, "formation_energy_eV_per_atom": -0.876, "structure_is_from": "OQMD"}, {"formula": "RhGa", "space_group": "Pm-3m", "share_of_atoms": 0.033, "formation_energy_eV_per_atom": -0.727, "structure_is_from": "the Materials Project"}], "energy_above_that_mixture_meV_per_atom": 45}, "notes_on_the_results": {"notes": ["No lower state came from starting with parallel or opposed spins."]}, "run_times": {"relaxation_and_ground_state": ["The learned potential PET-MAD, first guess at the structure, which DFT may not use (10 atoms): 15 s on 4 vCPUs (AMD EPYC).", "r²SCAN single point, 8 runs (10 atoms): from 14 s (192 k-points, light settings) to 47 s (192 k-points, spin-polarised, light settings) on 4 vCPUs (Intel Xeon), summing to 3.5 min.", "r²SCAN single point, 4 runs (20 atoms, spin-polarised, light settings): from 21 s (98 k-points) to 35 s (96 k-points) on 16 vCPUs (Intel Xeon), summing to 1.9 min.", "r²SCAN relaxation (10 atoms, 216 k-points, 5 steps): 33 s on 4 vCPUs (Intel Xeon).", "r²SCAN single point with band energies (10 atoms, 256 k-points, bands at 126 k-points): 12 s on 16 vCPUs (Intel Xeon).", "Together these used 51 vCPU-minutes."]}}